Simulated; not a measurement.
{"formula": "AgBi2RhO6", "space_group": "R3", "property": "electric field gradients and quadrupole couplings", "method": {"name": "r²SCAN", "program": "dft", "known_error": "In our tests on 74 crystals, 83 quadrupole couplings of various elements lay typically 10% from the measured ones, and within 25% four times in five, though small ones can be far off."}, "notes": ["The gradients are for atoms at rest. Vzz is the tensor's principal value of largest size. A coupling is the size of eQVzz/h, for the isotope's tabulated quadrupole moment Q (Stone, IAEA, INDC(NDS)-0833, 2021, and for Bi arXiv:2503.19488). A site's number counts its element's sites in the structure's order. The gradients are calculated with harder PAW data than usual, which can change the gradients at elements other than Bi by about a tenth.", "Spin–orbit coupling is left out, which can move the gradients at and beside Bi. In our tests it moved some heavy elements' by next to nothing, and Bi's in Bi₂Se₃ by over half.", "The remaining notes are on the crystal's structure and ground state.", "r²SCAN puts Cu's and Ag's filled d levels too high, so such a compound's gap is typically 0.8 to 1.5 eV too narrow, and can close."], "values": {"sites": {"Ag": {"Vzz_1e21_V_per_m2": 4.92, "asymmetry": 0.0}, "Bi1": {"Vzz_1e21_V_per_m2": 18.4, "asymmetry": 0.0, "Vzz_axis": "along c", "isotope": "209Bi", "quadrupole_coupling_size_MHz": 188, "highest_NQR_line_MHz": 31.3}, "Bi2": {"Vzz_1e21_V_per_m2": 4.87, "asymmetry": 0.0, "Vzz_axis": "along c", "isotope": "209Bi", "quadrupole_coupling_size_MHz": 49.7, "highest_NQR_line_MHz": 8.28}, "Rh": {"Vzz_1e21_V_per_m2": 0.43, "asymmetry": 0.0}, "O1": {"Vzz_1e21_V_per_m2": -7.88, "asymmetry": 0.06, "isotope": "17O", "quadrupole_coupling_size_MHz": 4.88, "highest_NQR_line_MHz": 1.46}, "O2": {"Vzz_1e21_V_per_m2": -9.2, "asymmetry": 0.35, "isotope": "17O", "quadrupole_coupling_size_MHz": 5.7, "highest_NQR_line_MHz": 1.67}}}, "structure": {"cell": {"a": 5.596, "c": 15.588}, "sites": [["Ag", "3a", 0, 0, 0], ["Bi", "3a", 0, 0, 0.2132], ["Bi", "3a", 0, 0, 0.7342], ["Rh", "3a", 0, 0, 0.5323], ["O", "9b", 0.0389, 0.3452, 0.1304], ["O", "9b", 0.0615, 0.6874, 0.2769]], "relaxed_in": "r²SCAN", "starting_structure": "a calculated one from the Alexandria database"}, "ground_state": {"method": "r²SCAN", "program": "dft", "energy_above_hull_meV_per_atom": 61, "magnetic_order": "none"}, "notes_on_the_results": {"notes": ["By Löwdin's projections, Bi1's p orbital along the axis of Vzz holds 0.53 electrons, and the two across it 0.56 each on average; Bi2's p orbital along the axis of Vzz holds 0.53 electrons, and the two across it 0.53 each on average. These counts move charge from anions to cations, so they compare only between sites with like neighbours, and to about 0.03 electron. In our tests an imbalance of under 0.2 electron followed the gradient poorly."]}, "run_times": {"this_property": ["r²SCAN single point with electric field gradients (10 atoms, 320 k-points, 800 eV cutoff): 46 s on 4 vCPUs (AMD EPYC).", "r²SCAN single point (10 atoms, 320 k-points): 25 s on 4 vCPUs (AMD EPYC).", "Together these used 4.7 vCPU-minutes."]}}